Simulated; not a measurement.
{"series": "Knocking W, kicked with any ligands of its own, off bare W(110), along the normal, after a modification (1 in the cell, or 1.2 per nm²)", "what_changes": "the modifier, and with it the site", "about": "These values are gathered from the members' own records, and the series may have further members that aren't given here. A pair of members is compared in the methods that have both. The methods disagree on it if two put it in opposite orders, each by more than any stated margin, and it's otherwise too close to tell if one is within that margin. Signs are counted likewise. A percentage is null where the mean size is within the margin. Agreement between methods doesn't show that they're right.", "quantities": [{"quantity": "the least kick that takes it off, in eV", "methods_and_checks": ["Molecular dynamics in r²SCAN in VASP, on few k-points, with each threshold found to within 3%. Where surfaces are compared, each has one site, chosen for its few bonds to the host, and beside a foreign atom if any is. It needn't be the easiest site. A group's atoms all get the same velocity, and the threshold for a recoil of just one of them could be quite different. A sample was searched again in other functionals. Three thresholds in r²SCAN were checked against electron-beam damage. A threshold's largest part is the energy to free an atom, which was checked by 24 elements' cohesive energies, without zero-point or spin–orbit terms. In r²SCAN those are a mean of 0.36 eV (6%) off, and the differences between elements 0.51 eV (25%), of which 94% have the right sign. The three thresholds meet the marks that were set beforehand, but those differences miss theirs, of 20%, so a comparison between elemental solids is rough."], "members": [{"member": "added H: W from atom 49, with 11 bonds to H and W", "note": "It probably has to squeeze past another atom.", "r²SCAN": 10.7}, {"member": "added O: W from atom 56, with 11 bonds to O and W", "note": "It probably has to squeeze past another atom.", "r²SCAN": 10.9}]}, {"quantity": "the frozen removal energy, in eV", "methods_and_checks": ["In VASP, on few k-points. The energy to take the kicked atoms far away with every atom frozen, theirs and the slab's, as single points on the r²SCAN structure. The slab and the free atoms are each neutral, and each the lowest that a few starting spins led to. The other methods start from r²SCAN's electronic states, and only rVV10 has long-range dispersion. Nothing relaxes, so it's more than a desorption energy. It can't be measured."], "members": [{"member": "added H: W from atom 49, with 11 bonds to H and W", "r²SCAN": 10.03, "r²SCAN+rVV10": 10.43, "PBEsol": 11.32, "RPBE": 9.38}, {"member": "added O: W from atom 56, with 11 bonds to O and W", "r²SCAN": 10.3, "r²SCAN+rVV10": 10.71, "PBEsol": 11.6, "RPBE": 9.54}], "agreement": {"margin": 0.1, "all methods": {"on_each_member's_sign": {"agree": 2, "disagree": 0}, "on_each_pair's_order": {"agree": 1, "disagree": 0}}, "r²SCAN+rVV10 against r²SCAN": {"on_each_member's_sign": {"agree": 2, "disagree": 0}, "on_each_pair's_order": {"agree": 1, "disagree": 0}, "mean_difference": 0.405, "mean_absolute_difference_as_percent_of_the_mean_size": 4.0, "mean_absolute_difference_in_changes_between_members_as_percent_of_their_mean_size": 3.7}, "PBEsol against r²SCAN": {"on_each_member's_sign": {"agree": 2, "disagree": 0}, "on_each_pair's_order": {"agree": 1, "disagree": 0}, "mean_difference": 1.29, "mean_absolute_difference_as_percent_of_the_mean_size": 12.7, "mean_absolute_difference_in_changes_between_members_as_percent_of_their_mean_size": 3.7}, "RPBE against r²SCAN": {"on_each_member's_sign": {"agree": 2, "disagree": 0}, "on_each_pair's_order": {"agree": 1, "disagree": 0}, "mean_difference": -0.705, "mean_absolute_difference_as_percent_of_the_mean_size": 6.9, "mean_absolute_difference_in_changes_between_members_as_percent_of_their_mean_size": 40.7}}}]}